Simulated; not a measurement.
{"formula": "Pm2TeS2", "space_group": "P-3m1", "property": "refractive index and optical absorption", "method": {"name": "r²SCAN+rVV10 by independent particles, moved to HSE06's gap, without excitons, local fields, phonons or spin–orbit coupling", "program": "our DFT code", "known_error": "We have no test with 4f electrons held in the core, and in our tests on 54 other crystals with direct gaps over 1.2 eV, it missed the refractive index measured below the gap by 3% on average."}, "notes": ["If p, d or f levels of Te form a band edge, spin–orbit coupling mixes them, which can shrink the spread between polarisations. The 4f electrons of Pm are held in the core, so every transition from or to them is missing, and the real crystal can absorb light below these onsets.", "The onsets share the error of HSE06's gap. In our tests on six semiconductors with 4f electrons in the core, HSE06's gap was narrower than the measured one, mostly an edge of absorption, by 0.35 eV on average and by up to 0.6.", "The remaining notes are on the crystal's structure and ground state.", "Pm is calculated as trivalent, with its 4f electrons held in the core, so their moment and levels are left out. Its PAW file is pslibrary's, regenerated with an added f projector that was set by agreement with VASP.", "The gap in r²SCAN+rVV10 is typically 20 to 30% too narrow, by our tests.", "The ground state's values with spin–orbit coupling are our DFT code's without it, plus the changes that VASP finds in r²SCAN, since our DFT code can't add it with our PAW files that hold 4f electrons in the core."], "caution": "Some of these results are doubtful; see the notes after them.", "values": {"refractive_index_at_long_wavelengths": 2.64, "electronic_permittivity": 6.95, "refractive_index_at_589_nm": 2.85, "refractive_index_at_589_nm_by_polarisation": {"across c": 2.88, "along c": 2.81}, "birefringence_at_long_wavelengths": 0.042, "birefringence_at_589_nm": 0.068, "abbe_number": null, "onset_of_direct_absorption_at_1_per_μm_eV": 2.87, "onset_above_band_gap_eV": 0.51, "onset_of_direct_absorption_at_10_per_μm_eV": 3.25, "direct_absorption_at_589_nm_per_μm": 0, "efficiency_of_an_ideal_solar_cell_0.5_μm_thick_by_direct_absorption_percent": 5.2}, "structure": {"cell": {"a": 4.592, "c": 7.71}, "sites": [["Pm", "2d", "1/3", "2/3", 0.2665], ["Te", "1a", 0, 0, 0], ["S", "2d", "1/3", "2/3", 0.6351]], "relaxed_in": "r²SCAN+rVV10", "starting_structure": "a guess, made by putting other elements into another crystal's structure, and relaxing or resizing it with learned potentials"}, "ground_state": {"method": "r²SCAN+rVV10", "program": "our DFT code", "energy_above_hull_meV_per_atom": 4, "magnetic_order_without_4f_moments": "none"}, "notes_on_the_results": {"notes": ["Every transition is moved up by 0.49 eV, which makes the least direct gap 2.76 eV, as in HSE06. The band gap in HSE06 is 2.36 eV, and without phonons nothing is absorbed between the two.", "The transition across r²SCAN+rVV10's least direct gap, at Γ, is allowed: its Kane energy 2|p|²/m is 1.61 eV, as a mean over polarisations (2.4 across c and 0.00 along c). That is summed over the 2 transitions within about 0.03 eV of the lowest.", "Some polarisation reaches 1 per μm at 2.82 eV, and at 3.10 eV all of them do, a spread of 0.28 eV. By axis, it is first reached at 2.82 eV across c and 3.10 eV along c.", "Up to 10 eV, the mean ε₂, smoothed by 0.1 eV, has peaks of 8.9 at 4.0 eV and 13 at 5.9 eV.", "The mean index rises by 0.2076 from 656 to 486 nm, for an Abbe number of 8.9, which doesn't count, since with phonons the crystal would absorb some of that light across its indirect gap.", "Sunlight (AM1.5G) offers 8.1 mA/cm² above the band gap of 2.36 eV, of which a film 500 nm thick on a mirror, with no reflection at its front, absorbs 2.8 by direct transitions. With only the radiative loss of a perfect absorber with that gap, a film's efficiency would be 5.2%. With so indirect a gap a real film also absorbs with a phonon's help, as silicon does, and could be far more efficient.", "Spin–orbit coupling, which is left out, narrows the least direct gap by an estimated 0.11 eV, and may move the onsets by as much."]}, "run_times": {"this_property": ["Our DFT code, HSE06 single point with band energies (5 atoms, 75 k-points, bands at 3 k-points): 27 s on 16 vCPUs (Intel Xeon).", "Our DFT code, r²SCAN+rVV10 single point with independent-particle optics (5 atoms, 144 k-points, 61 bands, k·p interpolation between the k-points): 46 s on 4 vCPUs (Intel Xeon).", "Our DFT code, r²SCAN+rVV10 single point with independent-particle optics (5 atoms, 144 k-points, 1 k-point for the optics, 20 empty bands): 18 s on 4 vCPUs (Intel Xeon).", "Together these used 11 vCPU-minutes."]}}